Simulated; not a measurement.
{"material": "Cu2Al3", "structure_type": "D513", "space_group": "P-3m1 (164)", "method": "Plane-wave PAW DFT, on a perfect, fully ordered crystal. r²SCAN, PBEsol and RPBE each relaxed it at 0 K within its space group, and searched its primitive cell for a lower electronic or magnetic state. Each keeps its own lattice. The main method is r²SCAN, whose lattice and moments any further method takes, with no such search. Spin–orbit coupling is left out unless it's named. The linearised Boltzmann equation was solved with harmonic phonons and their couplings from density-functional perturbation theory. It leaves out thermal expansion, anharmonicity, defects, and scattering by other electrons or by spins. A mean resistivity is that of the mean conductivity. A mean free path is the Fermi surface's ρλ over the resistivity, unless it's weighted by the current.", "lab_check": "This method missed its lab check. At room temperature the main method differed from the measured phonon-limited resistivities of 10 compounds by a factor of 1.6 on average (7 too low). Studies of one compound can differ by 70%. It differed from 16 less certain values, most of which include defects' resistance, by a factor of 1.9 on average (15 too low).", "conventional_cell_by_method": {"r²SCAN": {"a_A": 4.102, "c_A": 4.9909}, "PBEsol": {"a_A": 4.0974, "c_A": 4.9839}, "RPBE": {"a_A": 4.1766, "c_A": 5.0885}}, "primitive_cell_in_r²SCAN": {"vectors_A": [[4.102, 0.0, 0.0], [-2.051, 3.5525, 0.0], [0.0, 0.0, 4.9909]], "fractional_sites": [["Al", 0.0, 0.0, 0.0], ["Al", 0.3333, 0.6667, 0.3502], ["Al", 0.6667, 0.3333, 0.6498], ["Cu", 0.3333, 0.6667, 0.8403], ["Cu", 0.6667, 0.3333, 0.1597]]}, "by_method": {"r²SCAN": {"resistivity_uohm_cm": {"295 K": {"along a": 6.11, "along c": 7.54, "mean": 6.52}, "373 K": {"along a": 8.03, "along c": 9.9, "mean": 8.57}, "673 K": {"along a": 15.3, "along c": 18.9, "mean": 16.4}}, "at_295_K": {"mean_free_path_nm": {"along a": 21.7, "along c": 20.3}, "current_weighted_mean_free_path_nm": {"along a": 23.1, "along c": 22.1}}, "on_the_0_K_Fermi_surface": {"electron_phonon_coupling": 0.23, "transport_coupling": {"along a": 0.233, "along c": 0.237}, "log_mean_phonon_meV": 22.0, "squared_plasma_energy_eV2": {"along a": 40.9, "along c": 33.8}}}, "PBEsol": {"resistivity_uohm_cm": {"295 K": {"along a": 6.76, "along c": 8.41, "mean": 7.24}, "373 K": {"along a": 8.83, "along c": 11.0, "mean": 9.45}, "673 K": {"along a": 16.7, "along c": 20.7, "mean": 17.8}}, "at_295_K": {"mean_free_path_nm": {"along a": 18.7, "along c": 17.0}, "current_weighted_mean_free_path_nm": {"along a": 20.1, "along c": 19.1}}, "on_the_0_K_Fermi_surface": {"electron_phonon_coupling": 0.243, "transport_coupling": {"along a": 0.252, "along c": 0.256}, "log_mean_phonon_meV": 19.9, "squared_plasma_energy_eV2": {"along a": 40.2, "along c": 32.9}}}, "RPBE": {"resistivity_uohm_cm": {"295 K": {"along a": 8.16, "along c": 9.89, "mean": 8.67}, "373 K": {"along a": 10.6, "along c": 12.8, "mean": 11.3}, "673 K": {"along a": 19.8, "along c": 23.9, "mean": 21.0}}, "at_295_K": {"mean_free_path_nm": {"along a": 14.9, "along c": 13.5}, "current_weighted_mean_free_path_nm": {"along a": 16.2, "along c": 15.3}}, "on_the_0_K_Fermi_surface": {"electron_phonon_coupling": 0.289, "transport_coupling": {"along a": 0.3, "along c": 0.305}, "log_mean_phonon_meV": 17.4, "squared_plasma_energy_eV2": {"along a": 40.3, "along c": 33.8}}}}, "mean_resistivity_at_295_K": {"range_across_methods_as_percent_of_their_mean": 29.0, "over_copper's_in_the_same_functional": {"r²SCAN": 3.93, "PBEsol": 4.46, "RPBE": 4.65}}, "convergence_in_r²SCAN_at_295_K": {"meshes": {"electrons": [16, 16, 12], "phonons": [4, 4, 3], "scattering": [16, 16, 12]}, "compared_with": "only a scattering mesh of half the divisions", "largest_change_of_the_resistivity_along_an_axis_percent": 0.6}, "run_times": ["r²SCAN relaxation of the crystal, with a search for lower electronic states, in the DFT code (5 atoms): 61 s on 16 vCPUs (AMD EPYC).", "PBEsol relaxation of the crystal, with a search for lower electronic states, in the DFT code (5 atoms): 46 s on 32 vCPUs (AMD EPYC).", "RPBE relaxation of the crystal, with a search for lower electronic states, in the DFT code (5 atoms): 87 s on 32 vCPUs (Intel Xeon).", "r²SCAN phonons and phonon-limited resistivity, in the DFT code, 2 runs (5 atoms): 593 to 657 s each on 32 vCPUs (AMD EPYC).", "PBEsol phonons and phonon-limited resistivity, in the DFT code, 2 runs (5 atoms): 442 to 503 s each on 32 vCPUs (AMD EPYC).", "RPBE phonons and phonon-limited resistivity, in the DFT code, 2 runs (5 atoms): 435 to 604 s each on 32 vCPUs (AMD EPYC)."]}